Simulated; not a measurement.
{"material": "Al₀.₄₃₇₅Ga₀.₅₆₂₅N/In₀.₁₈₇₅Al₀.₈₁₂₅N on GaN(0001)", "family": "junctions of wurtzite nitrides and oxides", "design": {"substrate": "GaN", "face": "0001", "first": "Al0.4375Ga0.5625N", "second": "In0.1875Al0.8125N"}, "junction": "Al₀.₄₃₇₅Ga₀.₅₆₂₅N/In₀.₁₈₇₅Al₀.₈₁₂₅N on GaN(0001)", "substrate": "GaN", "face": "0001", "method": "VASP 6.6.1, with our DFT code for larger cells. Each layer is strained to the substrate's lattice and relaxed in r²SCAN+rVV10. Its band edges are HSE06's, plus the shift that spin–orbit coupling gives the valence edge in r²SCAN. A superlattice of the two, relaxed in r²SCAN, lines them up. An alloy's conduction edge is the centre of its lowest unfolded valley. For the second layer, our DFT code then relaxed the small cell and several random ones of 256 atoms in r²SCAN+rVV10, under the same strain, and calculated their levels in HSE06. The random cells' mean edges take the place of the small cell's. They are lined up with that cell by the mean potential at their atoms. The two programs' energies are matched at the small cell's highest filled and lowest empty levels, and our DFT code's unfolded weights are scaled to match VASP's in the small cell. The superlattice, the spin–orbit shift and the structures that are shown are the small cell's.", "check_against_measurements": {"summary": "Against ten measured wurtzite junctions, all with GaN or ZnO as one side, changes in the barrier for holes were worse than predicting none. That comes from ScAlN on GaN, which missed a second-hand value (Jin et al., 2020, as quoted by Lonergan et al., 2026) by 0.79 eV. Our DFT code gives the same barrier within 0.01, and the cause is unchecked. Scandium was left out of these rules after that was seen. The other nine missed by 0.07 on average, where their measured barriers average only 0.11 and none is over 0.25, so they miss the bar too. Of four barriers for electrons, two came out at about half the measured value, and one at over twice it. Larger barriers are unchecked, and the gaps weren't scored.", "properties": {"barrier for electrons": {"bar": "missed, with only four measured junctions against the six needed, which were 0.18 eV off on barriers that average 0.33", "least_change_taken_as_resolved": "0.35 eV"}, "barrier for holes": {"bar": "missed, with an error in a change of 0.25 eV, or 0.09 without one junction with scandium, where predicting no change has 0.17 and the bar is half of that", "least_change_taken_as_resolved": "0.35 eV"}}, "failed": {"barrier for holes, counting one junction with scandium, which was then left out of the family": "an error in a change of 0.25 eV, against a bar of 0.09 and 0.17 for predicting no change"}}, "limits": "The atoms are at rest and the interfaces abrupt. Each layer is taken as coherent and uniform, whether or not it could be grown so. This method's gaps are mostly too small, by up to about 0.3 eV in cubic III–V compounds, 0.5 in cubic II–VI ones and 0.9 in ZnO, so it can close a narrow gap that is really open. On this polar face the layers' polarisation gives them fields. The barriers are the steps at the interfaces, without those. In the second layer, the small cell lines indium up in a chain, which tends to lift and split its top valence levels. That is why the edges are from larger cells. The splitting and the structures that are shown, the superlattice's too, have the chain, and aren't the random alloy's. The random cells' standard errors are only from the scatter between them, and their edges aren't known to have converged with their size. In the second layer, the highest level of some random cells is a tail state with little of Γ's weight, and their band itself lies lower. The alloy of the first layer has only its small cell. An alloy's small cell can split its top valence bands without any strain, which lifts its valence edge. The small cell also mixes the valleys, so the conduction edge can lie 0.3 eV or more above the cell's lowest level, and is then uncertain by about 0.1. The line-up is the mean over two cuts of the alloy's cell, of which the first is shown. The check against measurements was made without the larger cells, so it doesn't test that step.", "definition": "A barrier is the step in energy that a carrier meets in passing from the first layer into the second, as the mean of the superlattice's two interfaces. For electrons it is the second layer's conduction edge less the first's, and for holes the first layer's valence edge less the second's.", "barriers_eV": {"HSE06": {"electrons": -0.216, "holes": 0.118}, "HSE06 with spin–orbit coupling": {"electrons": -0.216, "holes": 0.121}}, "alignment_as_calculated": "of type II, with electrons in the second layer and holes in the first, whose edges lie 3.79 eV apart, though its smaller barrier is near enough to zero for the method's error to change the type", "fields_along_0001_in_the_superlattices_layers_MV_per_cm": [0.1, 0.1], "first_layer": {"material": "Al0.4375Ga0.5625N", "cell": "one special quasirandom structure of 32 atoms", "unstrained_a_by_Vegards_law_A": 3.147, "mean_strain_in_plane_percent": 1.11, "strain_along_growth_axis_percent": -0.41, "mean_tensile_stress_in_plane_GPa": 5.3, "mean_bond_lengths_A": {"Al–N": 1.905, "Ga–N": 1.956}, "band_gap_eV": {"HSE06": 4.002, "HSE06 with spin–orbit coupling": 4.003}, "HSE06_valleys_above_conduction_edge_eV": {"Γ": [0.0], "U": [1.68, 1.68, 1.68], "M": [2.38, 2.34, 2.36], "K": [2.34]}, "r2SCAN_splitting_of_top_two_valence_bands_by_strain_and_the_cells_low_symmetry_eV": 0.102, "structure_before_relaxing": {"cell_A": [[6.364, 0.0, 0.0], [-3.182, 5.511, 0.0], [0.0, 0.0, 10.111]], "symbols": ["Al", "N", "Al", "N", "Ga", "N", "Ga", "N", "Al", "N", "Al", "N", "Ga", "N", "Ga", "N", "Ga", "N", "Ga", "N", "Al", "N", "Ga", "N", "Ga", "N", "Al", "N", "Ga", "N", "Al", "N"], "positions_A": [[0.0, 1.837, 1.264], [0.0, 1.837, 3.16], [1.591, 0.919, 3.792], [1.591, 0.919, 0.632], [0.0, 1.837, 6.319], [0.0, 1.837, 8.215], [1.591, 0.919, 8.847], [1.591, 0.919, 5.687], [-1.591, 4.593, 1.264], [-1.591, 4.593, 3.16], [0.0, 3.674, 3.792], [0.0, 3.674, 0.632], [-1.591, 4.593, 6.319], [-1.591, 4.593, 8.215], [0.0, 3.674, 8.847], [0.0, 3.674, 5.687], [3.182, 1.837, 1.264], [3.182, 1.837, 3.16], [4.773, 0.919, 3.792], [4.773, 0.919, 0.632], [3.182, 1.837, 6.319], [3.182, 1.837, 8.215], [4.773, 0.919, 8.847], [4.773, 0.919, 5.687], [1.591, 4.593, 1.264], [1.591, 4.593, 3.16], [3.182, 3.674, 3.792], [3.182, 3.674, 0.632], [1.591, 4.593, 6.319], [1.591, 4.593, 8.215], [3.182, 3.674, 8.847], [3.182, 3.674, 5.687]]}, "structure_after_relaxing": {"cell_A": [[6.364, 0.0, 0.0], [-3.182, 5.511, 0.0], [0.0, 0.0, 10.137]], "symbols": ["Al", "N", "Al", "N", "Ga", "N", "Ga", "N", "Al", "N", "Al", "N", "Ga", "N", "Ga", "N", "Ga", "N", "Ga", "N", "Al", "N", "Ga", "N", "Ga", "N", "Al", "N", "Ga", "N", "Al", "N"], "positions_A": [[0.004, 1.837, 1.272], [0.036, 1.854, 3.171], [1.59, 0.916, 3.771], [1.558, 0.897, 0.693], [0.008, 1.84, 6.3], [0.004, 1.841, 8.246], [1.594, 0.918, 8.867], [1.627, 0.935, 5.672], [-1.596, 4.592, 1.271], [-1.597, 4.593, 3.182], [-0.005, 3.673, 3.758], [-0.037, 3.655, 0.704], [-1.592, 4.592, 6.301], [-1.624, 4.574, 8.258], [-0.006, 3.675, 8.879], [-0.002, 3.676, 5.651], [3.18, 1.845, 1.264], [3.147, 1.861, 3.213], [4.774, 0.922, 3.787], [4.807, 0.941, 0.676], [3.174, 1.842, 6.308], [3.175, 1.878, 8.216], [4.767, 0.924, 8.853], [4.738, 0.937, 5.739], [1.601, 4.588, 1.263], [1.597, 4.553, 3.218], [3.188, 3.675, 3.786], [3.222, 3.694, 0.616], [1.592, 4.583, 6.311], [1.621, 4.569, 8.273], [3.185, 3.67, 8.855], [3.184, 3.634, 5.678]]}}, "second_layer": {"material": "In0.1875Al0.8125N", "cell": "one special quasirandom structure of 32 atoms, and 12 random cells of 256 for its edges", "unstrained_a_by_Vegards_law_A": 3.184, "mean_strain_in_plane_percent": -0.06, "strain_along_growth_axis_percent": 0.4, "mean_tensile_stress_in_plane_GPa": 0.3, "mean_bond_lengths_A": {"Al–N": 1.908, "In–N": 2.101}, "band_gap_eV": {"HSE06": 3.904, "HSE06 with spin–orbit coupling": 3.908}, "standard_errors_of_the_random_cells_mean_eV": {"valence_edge": 0.02, "conduction_edge": 0.005, "gap": 0.024}, "small_cells_HSE06_valleys_above_its_own_conduction_edge_eV": {"Γ": [0.0], "U": [1.66, 1.71, 1.66], "K": [2.11], "M": [2.46, 2.54, 2.46]}, "small_cells_r2SCAN_splitting_of_top_two_valence_bands_by_strain_and_its_low_symmetry_eV": 0.318, "small_cells_own_highest_level_above_the_valence_edge_eV": 0.244, "structure_before_relaxing": {"cell_A": [[6.364, 0.0, 0.0], [-3.182, 5.511, 0.0], [0.0, 0.0, 10.224]], "symbols": ["In", "N", "Al", "N", "Al", "N", "Al", "N", "Al", "N", "Al", "N", "Al", "N", "Al", "N", "In", "N", "Al", "N", "Al", "N", "Al", "N", "Al", "N", "In", "N", "Al", "N", "Al", "N"], "positions_A": [[0.0, 1.837, 1.278], [0.0, 1.837, 3.195], [1.591, 0.919, 3.834], [1.591, 0.919, 0.639], [0.0, 1.837, 6.39], [0.0, 1.837, 8.307], [1.591, 0.919, 8.946], [1.591, 0.919, 5.751], [-1.591, 4.593, 1.278], [-1.591, 4.593, 3.195], [0.0, 3.674, 3.834], [0.0, 3.674, 0.639], [-1.591, 4.593, 6.39], [-1.591, 4.593, 8.307], [0.0, 3.674, 8.946], [0.0, 3.674, 5.751], [3.182, 1.837, 1.278], [3.182, 1.837, 3.195], [4.773, 0.919, 3.834], [4.773, 0.919, 0.639], [3.182, 1.837, 6.39], [3.182, 1.837, 8.307], [4.773, 0.919, 8.946], [4.773, 0.919, 5.751], [1.591, 4.593, 1.278], [1.591, 4.593, 3.195], [3.182, 3.674, 3.834], [3.182, 3.674, 0.639], [1.591, 4.593, 6.39], [1.591, 4.593, 8.307], [3.182, 3.674, 8.946], [3.182, 3.674, 5.751]]}, "structure_after_relaxing": {"cell_A": [[6.364, 0.0, 0.0], [-3.182, 5.511, 0.0], [0.0, 0.0, 10.261]], "symbols": ["In", "N", "Al", "N", "Al", "N", "Al", "N", "Al", "N", "Al", "N", "Al", "N", "Al", "N", "In", "N", "Al", "N", "Al", "N", "Al", "N", "Al", "N", "In", "N", "Al", "N", "Al", "N"], "positions_A": [[-0.0, 1.834, 1.306], [-0.0, 1.836, 3.461], [1.603, 0.891, 3.937], [1.574, 0.777, 0.466], [-0.0, 1.843, 6.389], [-0.0, 1.852, 8.305], [1.583, 0.904, 8.876], [1.594, 0.895, 5.847], [-1.572, 4.61, 1.198], [-1.461, 4.681, 3.131], [0.0, 3.717, 3.866], [0.0, 3.8, 0.558], [-1.576, 4.587, 6.458], [-1.58, 4.581, 8.331], [0.0, 3.685, 8.922], [-0.0, 3.694, 5.791], [3.182, 1.816, 1.251], [3.182, 1.692, 3.383], [4.761, 0.891, 3.937], [4.79, 0.777, 0.466], [3.182, 1.82, 6.452], [3.182, 1.837, 8.354], [4.781, 0.904, 8.876], [4.77, 0.895, 5.847], [1.572, 4.61, 1.198], [1.461, 4.681, 3.131], [3.182, 3.719, 3.877], [3.182, 3.816, 0.589], [1.576, 4.587, 6.458], [1.58, 4.581, 8.331], [3.182, 3.694, 8.915], [3.182, 3.674, 6.004]]}}, "superlattice_before_relaxing": {"cell_A": [[6.364, 0.0, 0.0], [-3.182, 5.511, 0.0], [0.0, 0.0, 30.596]], "symbols": ["Al", "N", "Al", "N", "Ga", "N", "Ga", "N", "Al", "N", "Al", "N", "Ga", "N", "Ga", "N", "Ga", "N", "Ga", "N", "Al", "N", "Ga", "N", "Ga", "N", "Al", "N", "Ga", "N", "Al", "N", "Al", "N", "Al", "N", "Al", "N", "Al", "N", "Ga", "N", "Ga", "N", "Ga", "N", "Al", "N", "In", "N", "Al", "N", "Al", "N", "Al", "N", "Al", "N", "Al", "N", "Al", "N", "Al", "N", "In", "N", "Al", "N", "Al", "N", "Al", "N", "Al", "N", "In", "N", "Al", "N", "Al", "N", "In", "N", "Al", "N", "Al", "N", "Al", "N", "In", "N", "Al", "N", "Al", "N", "In", "N"], "positions_A": [[0.004, 1.837, 1.272], [0.036, 1.854, 3.171], [1.59, 0.916, 3.771], [1.558, 0.897, 0.693], [0.008, 1.84, 6.3], [0.004, 1.841, 8.246], [1.594, 0.918, 8.867], [1.627, 0.935, 5.672], [-1.596, 4.592, 1.271], [-1.597, 4.593, 3.182], [-0.005, 3.673, 3.758], [-0.037, 3.655, 0.704], [-1.592, 4.592, 6.301], [-1.624, 4.574, 8.258], [-0.006, 3.675, 8.879], [-0.002, 3.676, 5.651], [3.18, 1.845, 1.264], [3.147, 1.861, 3.213], [4.774, 0.922, 3.787], [4.807, 0.941, 0.676], [3.174, 1.842, 6.308], [3.175, 1.878, 8.216], [4.767, 0.924, 8.853], [4.738, 0.937, 5.739], [1.601, 4.588, 1.263], [1.597, 4.553, 3.218], [3.188, 3.675, 3.786], [3.222, 3.694, 0.616], [1.592, 4.583, 6.311], [1.621, 4.569, 8.273], [3.185, 3.67, 8.855], [3.184, 3.634, 5.678], [0.004, 1.837, 11.409], [0.036, 1.854, 13.307], [1.59, 0.916, 13.907], [1.558, 0.897, 10.829], [-1.596, 4.592, 11.408], [-1.597, 4.593, 13.318], [-0.005, 3.673, 13.894], [-0.037, 3.655, 10.84], [3.18, 1.845, 11.401], [3.147, 1.861, 13.349], [4.774, 0.922, 13.923], [4.807, 0.941, 10.812], [1.601, 4.588, 11.399], [1.597, 4.553, 13.354], [3.188, 3.675, 13.922], [3.222, 3.694, 10.752], [-0.0, 1.834, 16.511], [-0.0, 1.836, 18.666], [1.603, 0.891, 19.142], [1.574, 0.777, 15.671], [0.0, 1.843, 21.594], [-0.0, 1.852, 23.51], [1.583, 0.904, 24.081], [1.594, 0.895, 21.052], [-1.572, 4.61, 16.403], [-1.461, 4.681, 18.336], [-0.0, 3.717, 19.071], [0.0, 3.8, 15.762], [-1.576, 4.587, 21.662], [-1.58, 4.581, 23.536], [0.0, 3.685, 24.127], [0.0, 3.694, 20.996], [3.182, 1.816, 16.456], [3.182, 1.692, 18.588], [4.761, 0.891, 19.142], [4.79, 0.777, 15.671], [3.182, 1.82, 21.657], [3.182, 1.837, 23.559], [4.781, 0.904, 24.081], [4.77, 0.895, 21.052], [1.572, 4.61, 16.403], [1.461, 4.681, 18.336], [3.182, 3.719, 19.082], [3.182, 3.816, 15.794], [1.576, 4.587, 21.662], [1.58, 4.581, 23.536], [3.182, 3.694, 24.12], [3.182, 3.674, 21.209], [-0.0, 1.834, 26.771], [-0.0, 1.836, 28.927], [1.603, 0.891, 29.402], [1.574, 0.777, 25.932], [-1.572, 4.61, 26.664], [-1.461, 4.681, 28.597], [-0.0, 3.717, 29.332], [0.0, 3.8, 26.023], [3.182, 1.816, 26.717], [3.182, 1.692, 28.849], [4.761, 0.891, 29.402], [4.79, 0.777, 25.932], [1.572, 4.61, 26.664], [1.461, 4.681, 28.597], [3.182, 3.719, 29.343], [3.182, 3.816, 26.054]]}, "superlattice_after_relaxing": {"cell_A": [[6.364, 0.0, 0.0], [-3.182, 5.511, 0.0], [0.0, 0.0, 30.596]], "symbols": ["Al", "N", "Al", "N", "Ga", "N", "Ga", "N", "Al", "N", "Al", "N", "Ga", "N", "Ga", "N", "Ga", "N", "Ga", "N", "Al", "N", "Ga", "N", "Ga", "N", "Al", "N", "Ga", "N", "Al", "N", "Al", "N", "Al", "N", "Al", "N", "Al", "N", "Ga", "N", "Ga", "N", "Ga", "N", "Al", "N", "In", "N", "Al", "N", "Al", "N", "Al", "N", "Al", "N", "Al", "N", "Al", "N", "Al", "N", "In", "N", "Al", "N", "Al", "N", "Al", "N", "Al", "N", "In", "N", "Al", "N", "Al", "N", "In", "N", "Al", "N", "Al", "N", "Al", "N", "In", "N", "Al", "N", "Al", "N", "In", "N"], "positions_A": [[0.003, 1.834, 1.235], [0.04, 1.858, 3.15], [1.591, 0.917, 3.782], [1.553, 0.865, 0.666], [0.011, 1.837, 6.31], [0.006, 1.841, 8.248], [1.599, 0.922, 8.861], [1.626, 0.938, 5.676], [-1.573, 4.592, 1.325], [-1.575, 4.595, 3.216], [-0.002, 3.665, 3.786], [-0.042, 3.669, 0.632], [-1.593, 4.593, 6.296], [-1.624, 4.58, 8.248], [-0.004, 3.68, 8.859], [0.0, 3.669, 5.667], [3.179, 1.804, 1.284], [3.151, 1.842, 3.228], [4.783, 0.925, 3.8], [4.808, 0.909, 0.654], [3.176, 1.843, 6.302], [3.177, 1.881, 8.207], [4.766, 0.928, 8.848], [4.744, 0.939, 5.745], [1.57, 4.587, 1.319], [1.585, 4.554, 3.255], [3.193, 3.668, 3.773], [3.22, 3.693, 0.833], [1.599, 4.581, 6.305], [1.625, 4.574, 8.264], [3.187, 3.673, 8.837], [3.188, 3.631, 5.669], [0.006, 1.852, 11.387], [0.038, 1.879, 13.281], [1.582, 0.905, 13.845], [1.562, 0.905, 10.823], [-1.595, 4.59, 11.375], [-1.596, 4.587, 13.27], [-0.005, 3.698, 13.877], [-0.036, 3.662, 10.809], [3.182, 1.862, 11.398], [3.149, 1.885, 13.356], [4.787, 0.914, 13.859], [4.806, 0.949, 10.806], [1.602, 4.586, 11.366], [1.599, 4.548, 13.309], [3.19, 3.713, 13.919], [3.224, 3.698, 10.725], [0.012, 1.848, 16.539], [0.0, 1.836, 18.692], [1.601, 0.891, 19.166], [1.572, 0.773, 15.694], [-0.003, 1.841, 21.603], [-0.003, 1.85, 23.511], [1.582, 0.902, 24.073], [1.591, 0.893, 21.068], [-1.569, 4.615, 16.437], [-1.458, 4.681, 18.364], [-0.002, 3.714, 19.099], [-0.003, 3.811, 15.779], [-1.579, 4.584, 21.672], [-1.582, 4.579, 23.538], [-0.002, 3.684, 24.12], [-0.003, 3.692, 21.014], [3.169, 1.822, 16.488], [3.178, 1.692, 18.616], [4.759, 0.89, 19.158], [4.79, 0.781, 15.764], [3.181, 1.818, 21.663], [3.18, 1.836, 23.558], [4.778, 0.901, 24.075], [4.769, 0.893, 21.063], [1.568, 4.606, 16.445], [1.457, 4.674, 18.368], [3.183, 3.719, 19.101], [3.184, 3.826, 15.84], [1.575, 4.585, 21.669], [1.577, 4.58, 23.536], [3.179, 3.692, 24.113], [3.18, 3.672, 21.222], [-0.001, 1.835, 26.745], [0.0, 1.836, 28.89], [1.596, 0.884, 29.363], [1.573, 0.775, 25.917], [-1.574, 4.608, 26.641], [-1.462, 4.676, 28.564], [-0.007, 3.712, 29.302], [-0.001, 3.8, 26.007], [3.179, 1.815, 26.697], [3.178, 1.689, 28.826], [4.764, 0.89, 29.358], [4.787, 0.774, 25.922], [1.569, 4.607, 26.647], [1.458, 4.674, 28.576], [3.184, 3.718, 29.311], [3.179, 3.815, 26.041]]}, "run_times": ["r²SCAN+rVV10 relaxation of the 32-atom cell in our DFT code (32 atoms): 11 s on 16 vCPUs (AMD EPYC).", "HSE06 levels of the 32-atom cell in our DFT code (32 atoms): 21 s on 16 vCPUs (AMD EPYC).", "r²SCAN+rVV10 relaxation of a random cell of 256 atoms in our DFT code, 12 runs (256 atoms): 112 to 418 s each on 32 vCPUs (AMD EPYC, Intel Xeon).", "HSE06 levels of a random cell of 256 atoms in our DFT code, 12 runs (256 atoms): 11 to 21 s each on one H200."]}